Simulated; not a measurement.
{"material": "amorphous Zr₈₀B₂₀", "nominal_atomic_percent": {"B": 20.0, "Zr": 80.0}, "how_its_cells_were_made": "The learned potential PET-MAD-S 1.6 cooled 6 melts of about 100 atoms (starting temperature 3700 to 4300 K) at 100 to 320 K/ps, with its pressure corrected to DFT's, to 45% of their starting temperature, and then to 300 K in a few ps. VASP, in r²SCAN at one k-point, without spin, then relaxed each glass's atoms and volume at 0 K. So fast a quench leaves more disorder than a real glass has, and the composition may really crystallise or unmix.", "cell": "Number 5 of 6. One cell's values scatter about the glass's.", "atoms_in_the_cell": {"B": 20, "Zr": 80}, "structure": {"method": "A learned potential's quench, relaxed in r²SCAN by VASP.", "cubic_cell_side_angstrom": 12.554, "positions_angstrom": {"B": [[11.72, 5.8, 2.66], [8.82, 1.7, 8.15], [10.65, 6.67, 8.88], [2.51, 6.44, 3.89], [1.49, 5.8, 6.72], [9.78, 11.87, 1.87], [7.11, 0.18, 11.12], [11.33, 2.32, 3.59], [10.03, 1.77, 4.62], [6.85, 7.59, 10.92], [5.6, 0.86, 11.67], [2.53, 4.87, 11.41], [3.3, 11.04, 4.68], [8.32, 8.28, 6.59], [2.27, 0.48, 0.81], [1.71, 11.78, 12.35], [9.71, 8.08, 0.97], [4.43, 0.3, 7.19], [1.8, 6.85, 5.42], [8.31, 1.86, 4.72]], "Zr": [[7.79, 7.06, 8.73], [0.36, 4.96, 4.6], [9.48, 7.33, 11.16], [6.16, 3.42, 5.14], [11.47, 12.44, 3.77], [12.55, 7.89, 6.75], [3.05, 0.77, 10.99], [12.29, 10.83, 8.0], [0.43, 7.91, 3.65], [3.5, 3.92, 3.3], [3.44, 0.85, 5.11], [6.25, 1.22, 3.48], [9.32, 1.7, 2.21], [6.92, 12.28, 0.96], [6.49, 4.53, 7.8], [4.91, 6.28, 9.77], [6.87, 4.3, 2.44], [2.62, 7.83, 7.88], [2.17, 10.46, 10.26], [7.5, 6.98, 1.2], [7.53, 10.44, 7.4], [2.51, 5.16, 8.89], [7.2, 5.18, 11.31], [11.9, 7.27, 0.73], [5.51, 11.19, 5.64], [5.19, 10.6, 2.82], [2.99, 8.42, 2.02], [7.54, 9.99, 10.98], [3.83, 5.55, 5.94], [11.12, 1.92, 8.75], [0.97, 10.85, 5.31], [11.91, 3.63, 1.61], [2.51, 7.32, 11.33], [9.48, 4.47, 9.45], [10.73, 2.72, 11.59], [9.46, 0.03, 12.11], [4.37, 1.51, 1.3], [12.27, 0.25, 0.89], [10.01, 6.44, 6.47], [12.46, 8.1, 9.93], [0.96, 9.6, 0.28], [12.41, 12.48, 10.6], [5.6, 7.98, 6.86], [2.05, 11.36, 2.57], [5.22, 8.31, 12.52], [10.63, 9.96, 11.78], [9.73, 4.2, 3.85], [6.88, 1.05, 6.83], [5.44, 12.19, 9.36], [12.13, 4.88, 7.89], [12.15, 2.0, 5.82], [4.23, 2.45, 8.1], [7.46, 6.07, 5.2], [4.52, 5.21, 0.5], [3.4, 8.65, 4.9], [10.34, 9.62, 5.47], [1.93, 2.93, 0.25], [9.2, 3.3, 6.56], [7.13, 2.2, 9.72], [8.35, 11.88, 4.03], [12.5, 5.27, 11.07], [8.23, 9.81, 1.52], [9.96, 0.11, 6.54], [9.96, 9.11, 8.58], [5.05, 6.65, 3.22], [3.19, 10.73, 7.34], [9.91, 7.24, 3.3], [1.33, 1.8, 3.03], [5.04, 9.18, 9.52], [8.9, 12.2, 9.33], [1.98, 3.31, 6.56], [7.28, 8.91, 4.47], [1.7, 5.73, 1.53], [4.53, 3.27, 10.99], [1.67, 0.55, 7.95], [4.09, 11.11, 0.03], [9.67, 5.07, 0.75], [1.35, 2.92, 9.85], [7.42, 2.48, 0.02], [11.16, 9.92, 2.34]]}}, "density": {"method": "The volume that VASP's r²SCAN gave after the learned potential's quench.", "known_error": "Against 31 measured amorphous metals it was 3% high on average, and its root-mean-square error in a change was 9%.", "g_per_cm3": 6.31}, "resistivity": {"method": "Calculated by the Kubo–Greenwood formula, in r²SCAN without spin, by our plane-wave PAW DFT code, at 500 eV on a shifted 3×3×3 mesh. The formula's delta function is broadened to a half-width of 0.1 eV at 1/e of its height. The conductivity is averaged over the axes. The structure is VASP's relaxed one, with no thermal motion, so the temperature enters only by the Fermi function. Spin–orbit coupling, localisation beyond the cell, and a real sample's impurities, voids and surfaces are left out.", "known_error": "It narrowly missed our bar on 93 measured amorphous metals with under 40% of Mn, Fe and Co. It was about 10% low on average, and the root-mean-square error of the logarithm was 26% (32% among films), against 53% for one constant. By a split made afterwards, the 71 that are based on transition metals give 21% against 28%, with 83% of clearly different pairs in the right order, where our bar is 85%. All ten that measure over 300 µΩ cm came out at 0.4 to 0.7 of that. Only one of the 93 held nitrogen, and none was a boride or phosphide of an early transition metal.", "at_300_k_microohm_cm": 169.0, "at_other_broadenings_microohm_cm": {"0.05 eV": 170.0, "0.2 eV": 165.0, "0.4 eV": 159.0}, "notes_on_the_results": {"cautions": ["Among the checked alloys that were calculated at 100 to 200 µΩ cm, one constant did as well as this method (22%), so a small difference from another such alloy may not be real."]}}, "density_of_states": {"method": "Our sums over the same levels, in r²SCAN without spin, by our plane-wave PAW DFT code, each broadened by exp(−x²/s²) with s = 0.15 eV, and counting both spins.", "known_error": "It wasn't checked against measurements. A measured Sommerfeld coefficient is larger than the bare one, by the electrons' coupling to vibrations and spins.", "at_the_fermi_level_per_ev_and_atom": 0.9}, "run_times": ["r²SCAN ground state and Kubo–Greenwood sums in our DFT code (100 atoms): 251 s on 16 vCPUs (AMD EPYC)."]}